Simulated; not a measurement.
{"formula": "BaFe(PO4)(OH)", "space_group": "P2_12_12_1", "property": "effective masses", "method": {"name": "r²SCAN+U without spin–orbit coupling or phonons, as the bare bands' conductivity masses, averaged over each edge's carriers at 300 K", "program": "The DFT code and BoltzTraP2 26.3.1"}, "notes": ["A carrier's mass is the harmonic mean over directions.", "The distance to the next band is the least at one k-point, among the states within 0.1 eV of the edge.", "The masses are averaged over magnetic domains.", "The moments are held in their order, which a real crystal may have lost at 300 K. Another order, even of nearly the same energy, can halve or double a heavy mass.", "Values are capped at 50 mₑ. A heavier mass is only rough, and the interpolation's noise can make it far too light.", "These masses can depend strongly on the U, and with the same U two codes differed by a quarter in one of our tests. Real carriers in such a crystal may hop as small polarons, which are left out.", "The remaining notes are on the crystal's structure and ground state.", "In our tests on oxides, the gap in r²SCAN with a U missed measured ones by 0.5 eV on average, and was about as often too wide as too narrow.", "r²SCAN+U can choose the wrong magnetic order, or give one to a crystal that really has none."], "caution": "Some of these results are doubtful; see the notes after them.", "structure": {"cell": {"a": 5.291, "b": 8.756, "c": 9.589}, "sites": [["Ba", "4a", 0.0154, 0.2516, 0.1993], ["Fe", "4a", 0.0234, 0.4629, 0.586], ["H", "4a", 0.0209, 0.2602, 0.858], ["P", "4a", 0.0109, 0.0779, 0.5906], ["O", "4a", -0.0448, 0.6821, 0.5723], ["O", "4a", 0.0494, 0.7462, 0.8721], ["O", "4a", 0.0717, 0.5446, 0.0612], ["O", "4a", 0.1414, 0.479, 0.8065], ["O", "4a", 0.2028, 0.952, 0.1078]], "relaxed_in": "r²SCAN+U (U = 2.5 eV on Fe)", "starting_structure": "a calculated one from the Materials Project"}, "values": {"electron_mass_mₑ": "over 50", "electron_masses_by_direction_mₑ": {"along b": 40, "along c": "over 50", "along a": "over 50"}, "electron_density_of_states_mass_mₑ": 12, "effective_density_of_conduction_states_at_300_K_per_cm3": 1.1e+21, "distance_to_the_next_conduction_band_of_its_spin_eV": 0.0, "hole_mass_mₑ": 21, "hole_masses_by_direction_mₑ": {"along c": 9.5, "along a": 29, "along b": "over 50"}, "hole_density_of_states_mass_mₑ": 18, "effective_density_of_valence_states_at_300_K_per_cm3": 1.9e+21, "distance_to_the_next_valence_band_of_its_spin_eV": 0.0}, "ground_state": {"method": "r²SCAN+U", "program": "dft", "energy_above_hull_meV_per_atom": 7, "magnetic_order": "antiferromagnetic"}, "notes_on_the_results": {"notes": ["Electrons: 40.0 mₑ along b, 59 along c and 78 along a, with a harmonic mean of 55. Their density-of-states mass, with all bands and valleys, is 12.1 mₑ. At the edge's own wavevector, the next band of its spin lies 0.03 eV higher. Among the states within 0.1 eV of the edge, that vertical distance falls to zero.", "Holes: 9.50 mₑ along c, 29.0 along a and 510 along b, with a harmonic mean of 21.2. Their density-of-states mass, with all bands and valleys, is 18.1 mₑ. At the edge's own wavevector, the next band of its spin lies 0.01 eV lower. Among the states within 0.1 eV of the edge, that vertical distance falls to zero.", "The magnetic cell is twice as large as the crystal's primitive cell. That folds the bands, so the next band can be the same one, brought from another wavevector."], "on_the_method": {"known_error": "We have no test on magnets or on bands as narrow as its electrons' and holes', whose masses depend strongly on the functional and the U, and whose real carriers often hop as small polarons."}}, "run_times": {"this_property": ["r²SCAN+U single point with band energies, 8 runs (72 atoms, 48 k-points, spin-polarised): from 2.0 min (bands at 1 k-point) to 10 min (bands at 160 k-points) on 16 vCPUs (AMD EPYC), summing to 55 min.", "BoltzTraP2, band interpolation and Boltzmann transport (72 atoms, 30 bands, 129 irreducible k-points): 9 s on 4 vCPUs (AMD EPYC).", "Together these used 15 vCPU-hours."]}}